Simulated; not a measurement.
{"formula": "Y4MnOSe6", "space_group": "P6_3mc", "property": "phonon spectrum", "method": {"name": "harmonic phonons by finite displacements in r²SCAN", "program": "The DFT code for the forces and phonopy 4.13 for the interpolation, with our own scripts for the force constants and sums", "known_error": "In our tests of r²SCAN on magnetic insulators, mostly with a U, the highest optical frequency at Γ, without any longitudinal shift, was typically 1% from the measured one and at worst 35% (17 crystals), and the entropy, which lacks the spins' part, up to 22% too low (4)."}, "notes": ["The force constants are from frozen waves at 6 distinct wavevectors, on a superlattice that is at least 13 Å across.", "Its magnetic state has less symmetry than its space group, as has any distortion that comes with it, which can split modes, and where it makes two kinds of one named point, the softer is listed.", "The LO–TO splitting is from Born charges and ε∞ found by perturbation theory with PBEsol+U, on the crystal as relaxed in PBEsol+U, with a U of 3.9 eV on Mn, so the longitudinal modes and the highest frequency are less sure than the rest.", "The optical frequencies at Γ are without the shift of the longitudinal modes.", "The sums over the modes are given whether or not the crystal survives to each temperature, and leave out anharmonicity, thermal expansion and the spins' part.", "An instability between the calculated wavevectors could be missed, as could a weak one to a uniform strain.", "The Debye temperature is that of a Debye spectrum with the same mean frequency, and can lie far from the usual one, which rests on the sound waves.", "The dispersion's lines are in the reciprocal axes of the conventional cell, and run from Γ up to the wave that doubles the primitive cell. A point with * is interpolated, which is least sure for the lowest branches, and can make a real mode imaginary. At ζ = 0 the longitudinal modes have their shift for that direction. The moments make some equivalent directions unlike. Each line is only one of those, and its indices don't say which.", "The remaining notes are on the crystal's structure and ground state.", "r²SCAN can choose the wrong magnetic order, or give one to a crystal that really has none."], "caution": "The crystal's structure or ground state is in some doubt; see the notes after the results.", "structure": {"cell": {"a": 9.405, "c": 6.833}, "sites": [["Y", "2b", "1/3", "2/3", 0], ["Y", "6c", 0.2026, 0.7974, 0.4498], ["Mn", "2a", 0, 0, 0.2888], ["O", "2b", "1/3", "2/3", 0.3309], ["Se", "6c", 0.1291, 0.8709, 0.0579], ["Se", "6c", 0.4664, 0.5336, 0.7351]], "relaxed_in": "r²SCAN", "starting_structure": "a guess, made by putting other elements into another crystal's structure, and relaxing or resizing it with learned potentials"}, "values": {"has_imaginary_modes": false, "highest_frequency_cm-1": 424, "optical_frequencies_at_gamma_cm-1": [21, 23, 63, 63, 68, 75, 75, 82, 84, 88, 88, 92, 96, 96, 97, 103, 103, 104, 104, 110, 120, 122, 122, 130, 130, 135, 135, 140, 140, 141, 143, 143, 146, 146, 148, 150, 150, 150, 154, 158, 158, 159, 159, 163, 164, 166, 173, 174, 175, 177, 177, 180, 186, 186, 188, 190, 194, 198, 198, 199, 199, 235, 249, 390, 391, 396, 397, 397, 398], "highest_longitudinal_frequency_at_gamma_cm-1": 424, "frequencies_at_zone_boundary_cm-1": {"M": [16, 34, 38, 41, 45, 54, 60, 68, 71, 72, 77, 80, 85, 90, 91, 96, 96, 97, 104, 105, 108, 120, 120, 122, 122, 123, 124, 124, 129, 130, 131, 137, 140, 142, 143, 144, 149, 150, 150, 151, 152, 156, 158, 159, 161, 163, 165, 168, 174, 174, 176, 178, 179, 182, 183, 187, 188, 190, 190, 196, 198, 204, 205, 212, 238, 238, 388, 395, 396, 398, 400, 417], "L": [29, 29, 38, 38, 65, 65, 74, 74, 76, 76, 83, 83, 87, 87, 96, 96, 101, 101, 105, 105, 111, 111, 113, 113, 118, 118, 124, 124, 133, 133, 138, 138, 140, 140, 144, 144, 146, 146, 152, 152, 159, 159, 160, 160, 162, 162, 163, 163, 173, 173, 173, 173, 177, 177, 179, 179, 179, 179, 189, 189, 196, 196, 213, 213, 241, 241, 391, 391, 393, 393, 417, 417], "A": [37, 37, 37, 37, 60, 60, 60, 60, 75, 75, 86, 86, 86, 86, 98, 98, 100, 100, 100, 100, 103, 103, 106, 106, 121, 121, 122, 122, 122, 122, 141, 141, 141, 141, 151, 151, 151, 151, 152, 152, 156, 156, 156, 156, 167, 167, 167, 167, 170, 170, 174, 174, 177, 177, 177, 177, 187, 187, 195, 195, 195, 195, 215, 215, 242, 242, 392, 392, 393, 393, 415, 415]}, "dispersion_cm-1": {"(ζ, 0, 0)": {"ζ = 0": [0, 0, 0, 21, 23, 63, 68, 68, 75, 75, 82, 84, 88, 88, 92, 96, 96, 97, 103, 103, 105, 105, 110, 120, 122, 122, 130, 130, 135, 138, 140, 140, 141, 143, 143, 146, 148, 149, 150, 150, 154, 156, 158, 159, 159, 163, 164, 166, 173, 174, 175, 177, 177, 180, 186, 186, 188, 190, 194, 196, 198, 198, 199, 212, 235, 249, 391, 396, 397, 397, 398, 414], "ζ = 1/4*": [16, 24, 26, 32, 43, 53, 62, 71, 71, 74, 77, 82, 85, 90, 92, 94, 98, 100, 102, 102, 107, 111, 115, 117, 125, 127, 127, 130, 132, 134, 137, 137, 139, 141, 142, 147, 148, 149, 149, 151, 153, 155, 157, 157, 159, 164, 165, 170, 171, 173, 174, 177, 178, 183, 185, 186, 187, 191, 193, 195, 198, 199, 203, 212, 236, 244, 389, 395, 397, 397, 399, 416], "ζ = 1/2": [16, 34, 38, 41, 45, 54, 60, 68, 71, 72, 77, 80, 85, 90, 91, 96, 96, 97, 104, 105, 108, 120, 120, 122, 122, 123, 124, 124, 129, 130, 131, 137, 140, 142, 143, 144, 149, 150, 150, 151, 152, 156, 158, 159, 161, 163, 165, 168, 174, 174, 176, 178, 179, 182, 183, 187, 188, 190, 190, 196, 198, 204, 205, 212, 238, 238, 388, 395, 396, 398, 400, 417]}, "(ζ, ζ, 0)": {"ζ = 0": [0, 0, 0, 21, 23, 63, 68, 68, 75, 75, 82, 84, 88, 88, 92, 96, 96, 97, 103, 103, 105, 105, 110, 120, 122, 122, 130, 130, 135, 138, 140, 140, 141, 143, 143, 146, 148, 149, 150, 150, 154, 156, 158, 159, 159, 163, 164, 166, 173, 174, 175, 177, 177, 180, 186, 186, 188, 190, 194, 196, 198, 198, 199, 212, 235, 249, 391, 396, 397, 397, 398, 414], "ζ = 1/3*": [29, 36, 37, 41, 54, 55, 58, 58, 64, 76, 77, 82, 82, 88, 89, 100, 100, 105, 105, 108, 108, 117, 117, 117, 122, 123, 125, 126, 126, 127, 135, 136, 138, 139, 139, 146, 148, 148, 150, 150, 155, 155, 158, 162, 162, 165, 165, 169, 175, 175, 175, 175, 179, 179, 184, 185, 186, 186, 197, 199, 203, 203, 205, 205, 237, 237, 389, 395, 395, 400, 400, 414], "ζ = 1/2": [16, 34, 38, 41, 45, 54, 60, 68, 71, 72, 77, 80, 85, 90, 91, 96, 96, 97, 104, 105, 108, 120, 120, 122, 122, 123, 124, 124, 129, 130, 131, 137, 140, 142, 143, 144, 149, 150, 150, 151, 152, 156, 158, 159, 161, 163, 165, 168, 174, 174, 176, 178, 179, 182, 183, 187, 188, 190, 190, 196, 198, 204, 205, 212, 238, 238, 388, 395, 396, 398, 400, 417]}, "(0, 0, ζ)": {"ζ = 0": [0, 0, 0, 21, 23, 63, 63, 68, 75, 75, 82, 84, 88, 88, 93, 96, 96, 97, 103, 103, 105, 105, 110, 120, 122, 122, 130, 130, 135, 135, 140, 140, 141, 143, 143, 146, 146, 148, 150, 150, 154, 158, 158, 159, 159, 163, 164, 166, 173, 174, 174, 177, 177, 180, 186, 186, 188, 190, 194, 198, 198, 199, 199, 211, 237, 249, 390, 391, 396, 397, 397, 424], "ζ = 1/4*": [26, 27, 27, 28, 58, 59, 60, 70, 72, 72, 80, 86, 86, 87, 91, 91, 97, 99, 101, 101, 102, 102, 108, 114, 122, 122, 131, 131, 134, 135, 135, 139, 139, 143, 147, 147, 147, 147, 148, 155, 155, 158, 158, 162, 163, 166, 166, 166, 167, 172, 174, 174, 174, 175, 184, 184, 185, 187, 196, 196, 197, 197, 203, 218, 236, 248, 391, 391, 395, 396, 403, 422], "ζ = 1/2": [37, 37, 37, 37, 60, 60, 60, 60, 75, 75, 86, 86, 86, 86, 98, 98, 100, 100, 100, 100, 103, 103, 106, 106, 121, 121, 122, 122, 122, 122, 141, 141, 141, 141, 151, 151, 151, 151, 152, 152, 156, 156, 156, 156, 167, 167, 167, 167, 170, 170, 174, 174, 177, 177, 177, 177, 187, 187, 195, 195, 195, 195, 215, 215, 242, 242, 392, 392, 393, 393, 415, 415]}}, "density_of_states": {"bin_width_cm-1": 25, "percent_of_modes": [1, 5, 7, 11, 13, 16, 18, 14, 3, 3, 0, 0, 0, 0, 0, 5, 3]}, "mean_frequency_cm-1": 156, "mean_frequency_by_element_cm-1": {"Y": 134, "Mn": 134, "O": 384, "Se": 136}, "debye_temperature_of_the_mean_frequency_K": 300, "widest_gap_cm-1": 138, "branch_groups": [{"branches": 64, "range_cm-1": [0, 220], "kinetic_energy_percent": {"Se": 56, "Y": 35}}, {"branches": 2, "range_cm-1": [235, 249], "kinetic_energy_percent": {"Y": 79, "Se": 19}}, {"branches": 6, "range_cm-1": [387, 424], "kinetic_energy_percent": {"O": 94}}], "zero_point_energy_meV_per_atom": 29.1, "vibrational_free_energy_meV_per_atom": {"50 K": 28, "100 K": 23, "200 K": 2, "298 K": -31, "600 K": -174, "1000 K": -424}, "vibrational_entropy_J_per_K_mol_atoms": {"50 K": 4.7, "100 K": 13.6, "200 K": 27.4, "298 K": 36.5, "600 K": 53.4, "1000 K": 66.0}, "isochoric_heat_capacity_J_per_K_mol_atoms": {"50 K": 8.6, "100 K": 16.9, "200 K": 22.1, "298 K": 23.5, "600 K": 24.6, "1000 K": 24.8}, "isochoric_specific_heat_at_298_K_J_per_g_K": 0.314, "mean_on_site_force_constant_N_per_m": {"Y": 117, "Mn": 65, "O": 143, "Se": 97}, "rms_displacement_along_one_axis_at_298_K_Å": {"Y": 0.123, "Mn": 0.111, "O": 0.087, "Se": 0.105}, "rms_displacement_along_one_axis_at_0_K_Å": {"Y": 0.045, "Mn": 0.051, "O": 0.056, "Se": 0.044}, "rms_displacement_by_axis_at_298_K_Å": {"Y": {"c": 0.095, "perpendicular to c": 0.135}, "Mn": {"c": 0.108, "perpendicular to c": 0.112}, "O": {"c": 0.085, "perpendicular to c": 0.087}, "Se": {"c": 0.102, "perpendicular to c": 0.107}}}, "ground_state": {"method": "r²SCAN", "program": "dft", "energy_above_hull_meV_per_atom": 62, "magnetic_order": "antiferromagnetic"}, "notes_on_the_results": {"notes": ["The zone's boundary is listed only where a wave doubles the cell. The softest mode there has 60% of its kinetic energy on Y and 39% on Se, and moves the atoms mostly perpendicular to c. Y moves furthest.", "The forces are those of its calculated antiferromagnetic order at 0 K.", "The remaining notes are on the crystal's structure and ground state.", "Without a U, the gap in r²SCAN of a compound with moments on an open d shell can be several times too narrow."]}, "run_times": {"this_property": ["r²SCAN single point, 178 runs (spin-polarised): from 60 s (48 atoms, 32 k-points) to 3.7 min (96 atoms, 16 k-points) on 16 vCPUs (AMD EPYC), summing to 6.9 h.", "PBEsol+U single point, 2 runs (48 atoms, spin-polarised): 19 s (12 k-points) and 39 s (40 k-points) on 16 vCPUs (AMD EPYC).", "PBEsol+U relaxation (48 atoms, 12 k-points, spin-polarised, 6 steps): 34 s on 16 vCPUs (AMD EPYC).", "PBEsol+U single point with band energies, 3 runs (48 atoms, 40 k-points, spin-polarised): from 2.4 min (bands at 39 k-points) to 3.3 min (bands at 33 k-points) on 16 vCPUs (AMD EPYC), summing to 8.1 min.", "PBEsol+U DFPT permittivity and Born charges with their ground state (48 atoms, 16 k-points, further k-points of its own for the field's response, spin-polarised): 4.1 min on 16 vCPUs (AMD EPYC).", "phonopy, phonon spectrum and thermal properties from given force constants (24 atoms): 6 s on 4 vCPUs (AMD EPYC).", "phonopy, phonon density of states from given force constants (24 atoms): 3 s on 4 vCPUs (AMD EPYC).", "phonopy, phonon dispersion from given force constants (24 atoms): 2 s on 4 vCPUs (AMD EPYC).", "Together these used 114 vCPU-hours."]}}